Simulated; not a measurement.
{"formula": "Ba6Pd2As", "space_group": "C2/m", "property": "magnetic moments under pressure", "method": {"name": "r²SCAN+rVV10, from cells of slightly less and more volume with the shape and atoms relaxed, at 0 K", "program": "dft", "known_error": "In our tests of r²SCAN on three strongly magnetic metals, the net moment's fall with pressure was within 12% of the measured one in two of them, but three times too small in YFe₂, and in 29 crystals whose d ln m/d ln V was 1 or more, another meta-GGA found no magnetic order in half, and typically differed by a factor of two in the rest."}, "notes": ["Its molecules, chains or layers are only weakly bound to one another, so the modulus, and any slope per GPa, is rough."], "caution": "Some of these results are doubtful; see the notes after them.", "values": {"log_moment_slope_with_log_volume": null, "hydrostatic_bulk_modulus_GPa": 12.2}, "structure": {"cell": {"a": 17.708, "b": 4.602, "c": 11.005, "beta": 105.86}, "sites": [["Ba", "4i", 0.0397, 0, 0.3034], ["Ba", "4i", 0.2963, 0, 0.3691], ["Ba", "4i", 0.3695, 0, 0.9611], ["Pd", "4i", 0.3308, 0, 0.6627], ["As", "2a", 0, 0, 0]], "relaxed_in": "r²SCAN+rVV10", "starting_structure": "a calculated one from the Alexandria database"}, "ground_state": {"method": "r²SCAN+rVV10", "program": "dft", "energy_above_hull_meV_per_atom": 53, "magnetic_order": "ferromagnetic", "kind_of_order_is_decided_in_this_method": false}, "notes_on_the_results": {"notes": ["With 2% less and more volume (steps of 0.02 in ln V), and the shape and atoms relaxed, in the same magnetic order, the pressure changes by +0.25 and −0.23 GPa, which is a bulk modulus of 12.2 GPa. Each 1% of volume changes a by 0.31%, b by 0.27% and c by 0.51%, and the angles too.", "The integral of the spin density's size, which is 0.15 μB per atom, changes by +3.33% when squeezed and by −0.52% when stretched. Those make no single slope, as where the spin state changes. The squeezed side alone gives a d ln m/d ln V of −1.66 and the stretched side −0.26, and neither counts as a result.", "The remaining notes are on the crystal's structure and ground state.", "The magnetic order is undecided, since no order with opposed spins was tried. DFT often gives a metal weak moments that the real one lacks, so this one's may not be real."]}, "run_times": {"this_property": ["r²SCAN+rVV10 relaxation in a fixed cell, 9 runs (9 atoms, 240 k-points, spin-polarised): from 2.1 min (2 steps) to 7.9 min (3 steps) on 16 vCPUs (Intel Xeon), summing to 36 min."]}}